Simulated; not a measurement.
{"formula": "PbAl2Si2O8", "space_group": "C2/c", "property": "infrared spectrum", "method": {"name": "r²SCAN, from the harmonic vibrations at Γ and the Born charges", "program": "dft", "known_error": "In our tests of r²SCAN on 200 measured infrared and Raman lines of 41 crystals, half of the frequencies were within 1.6% and nine in ten within 7%, soft ones worst, but no intensity was compared with a measurement."}, "notes": ["By symmetry, the optical modes are 39Ag + 39Bg, seen in Raman spectra alone; and 38Au + 37Bu, seen in infrared spectra alone.", "Only a few kinds of bond are examined in naming a mode's motion, so it may also stretch others.", "The lines are at their harmonic, transverse frequencies. Stability away from Γ wasn't calculated. Intensities are areas, averaged over directions and for a mole of the formula as it's written. A relative one has the largest as 100, and is null where symmetry forbids the line. Brackets give the direction of the field that is absorbed. Only the main shares of the kinetic energy are given.", "The values leave out spin–orbit coupling.", "The remaining notes are on the crystal's structure and ground state.", "The gap in r²SCAN is typically 20 to 30% too narrow, by our tests.", "With spin–orbit coupling a gap in r²SCAN is usually too narrow, so it needn't be nearer the real one than the gap without."], "caution": "The crystal's structure or ground state is in some doubt; see the notes after the results.", "structure": {"cell": {"a": 13.255, "b": 13.115, "c": 8.39, "beta": 100.33}, "sites": [["Pb", "8f", 0.1738, 0.2421, 0.1927], ["Al", "8f", 0.077, 0.3696, 0.5223], ["Al", "8f", 0.1328, 0.0709, 0.8863], ["Si", "8f", 0.0737, 0.1365, 0.5096], ["Si", "8f", 0.1403, 0.4244, 0.9001], ["O", "8f", 0.051, 0.1308, 1.0037], ["O", "8f", 0.0567, 0.3709, 0.9946], ["O", "8f", 0.1009, 0.2491, 0.4446], ["O", "8f", 0.1154, 0.0596, 0.3861], ["O", "8f", 0.1263, 0.4541, 0.3972], ["O", "8f", 0.1278, 0.121, 0.6951], ["O", "8f", 0.1393, 0.3775, 0.7222], ["O", "8f", 0.2498, 0.3842, 0.0048]], "relaxed_in": "r²SCAN", "starting_structure": "a calculated one from the Materials Project"}, "values": {"infrared_active_lines": 75, "strongest_line_cm-1": 925, "its_intensity_km_per_mol": 1343, "total_intensity_km_per_mol": 9529, "highest_polar_longitudinal_frequency_cm-1": 1151, "lines": [{"frequency_cm-1": 28, "symmetry": "Bu (⊥ b)", "relative_intensity": 0, "raman_active": false, "kinetic_energy": "Pb 75%, O 16%"}, {"frequency_cm-1": 33, "symmetry": "Ag", "relative_intensity": null, "raman_active": true, "kinetic_energy": "Pb 94%"}, {"frequency_cm-1": 41, "symmetry": "Bg", "relative_intensity": null, "raman_active": true, "kinetic_energy": "Pb 81%"}, {"frequency_cm-1": 42, "symmetry": "Au (∥ b)", "relative_intensity": 0, "raman_active": false, "kinetic_energy": "Pb 75%, O 20%"}, {"frequency_cm-1": 43, "symmetry": "Bg", "relative_intensity": null, "raman_active": true, "kinetic_energy": "Pb 93%"}, {"frequency_cm-1": 43, "symmetry": "Ag", "relative_intensity": null, "raman_active": true, "kinetic_energy": "Pb 93%"}, {"frequency_cm-1": 62, "symmetry": "Bg", "relative_intensity": null, "raman_active": true, "kinetic_energy": "O 63%, Pb 17%"}, {"frequency_cm-1": 67, "symmetry": "Bu (⊥ b)", "relative_intensity": 7, "raman_active": false, "kinetic_energy": "Pb 52%, O 28%"}, {"frequency_cm-1": 67, "symmetry": "Au (∥ b)", "relative_intensity": 0, "raman_active": false, "kinetic_energy": "Pb 94%"}, {"frequency_cm-1": 74, "symmetry": "Au (∥ b)", "relative_intensity": 0, "raman_active": false, "kinetic_energy": "O 56%, Pb 24%"}, {"frequency_cm-1": 78, "symmetry": "Bg", "relative_intensity": null, "raman_active": true, "kinetic_energy": "Pb 84%"}, {"frequency_cm-1": 80, "symmetry": "Ag", "relative_intensity": null, "raman_active": true, "kinetic_energy": "O 64%, Pb 26%"}, {"frequency_cm-1": 80, "symmetry": "Au (∥ b)", "relative_intensity": 4, "raman_active": false, "kinetic_energy": "O 44%, Pb 35%"}, {"frequency_cm-1": 84, "symmetry": "Ag", "relative_intensity": null, "raman_active": true, "kinetic_energy": "Pb 59%, O 36%"}, {"frequency_cm-1": 95, "symmetry": "Bg", "relative_intensity": null, "raman_active": true, "kinetic_energy": "O 79%"}, {"frequency_cm-1": 96, "symmetry": "Bu (⊥ b)", "relative_intensity": 10, "raman_active": false, "kinetic_energy": "Pb 48%, O 31%"}, {"frequency_cm-1": 96, "symmetry": "Au (∥ b)", "relative_intensity": 1, "raman_active": false, "kinetic_energy": "O 80%"}, {"frequency_cm-1": 102, "symmetry": "Ag", "relative_intensity": null, "raman_active": true, "kinetic_energy": "O 72%, Pb 17%"}, {"frequency_cm-1": 116, "symmetry": "Bu (⊥ b)", "relative_intensity": 1, "raman_active": false, "kinetic_energy": "O 51%, Pb 21%"}, {"frequency_cm-1": 121, "symmetry": "Ag", "relative_intensity": null, "raman_active": true, "kinetic_energy": "O 86%"}, {"frequency_cm-1": 122, "symmetry": "Au (∥ b)", "relative_intensity": 0, "raman_active": false, "kinetic_energy": "O 77%"}, {"frequency_cm-1": 128, "symmetry": "Bg", "relative_intensity": null, "raman_active": true, "kinetic_energy": "O 84%"}, {"frequency_cm-1": 129, "symmetry": "Bg", "relative_intensity": null, "raman_active": true, "kinetic_energy": "O 84%"}, {"frequency_cm-1": 130, "symmetry": "Bu (⊥ b)", "relative_intensity": 0, "raman_active": false, "kinetic_energy": "O 58%, Si 20%, Al 15%"}, {"frequency_cm-1": 139, "symmetry": "Ag", "relative_intensity": null, "raman_active": true, "kinetic_energy": "O 71%, Si 15%"}, {"frequency_cm-1": 149, "symmetry": "Ag", "relative_intensity": null, "raman_active": true, "kinetic_energy": "O 78%"}, {"frequency_cm-1": 153, "symmetry": "Bg", "relative_intensity": null, "raman_active": true, "kinetic_energy": "O 63%, Si 23%"}, {"frequency_cm-1": 155, "symmetry": "Bu (⊥ b)", "relative_intensity": 2, "raman_active": false, "kinetic_energy": "O 80%"}, {"frequency_cm-1": 157, "symmetry": "Au (∥ b)", "relative_intensity": 1, "raman_active": false, "kinetic_energy": "O 80%"}, {"frequency_cm-1": 157, "symmetry": "Au (∥ b)", "relative_intensity": 0, "raman_active": false, "kinetic_energy": "O 82%"}, {"frequency_cm-1": 162, "symmetry": "Ag", "relative_intensity": null, "raman_active": true, "kinetic_energy": "O 73%"}, {"frequency_cm-1": 162, "symmetry": "Bg", "relative_intensity": null, "raman_active": true, "kinetic_energy": "O 64%, Al 17%"}, {"frequency_cm-1": 173, "symmetry": "Bu (⊥ b)", "relative_intensity": 0, "raman_active": false, "kinetic_energy": "O 75%, Si 16%"}, {"frequency_cm-1": 185, "symmetry": "Bg", "relative_intensity": null, "raman_active": true, "kinetic_energy": "O 56%, Al 22%, Si 21%"}, {"frequency_cm-1": 190, "symmetry": "Ag", "relative_intensity": null, "raman_active": true, "kinetic_energy": "O 65%, Al 22%"}, {"frequency_cm-1": 193, "symmetry": "Au (∥ b)", "relative_intensity": 0, "raman_active": false, "kinetic_energy": "O 68%, Si 17%"}, {"frequency_cm-1": 203, "symmetry": "Bu (⊥ b)", "relative_intensity": 0, "raman_active": false, "kinetic_energy": "O 93%"}, {"frequency_cm-1": 208, "symmetry": "Bu (⊥ b)", "relative_intensity": 1, "raman_active": false, "kinetic_energy": "O 89%"}, {"frequency_cm-1": 211, "symmetry": "Au (∥ b)", "relative_intensity": 0, "raman_active": false, "kinetic_energy": "O 66%, Al 17%, Si 15%"}, {"frequency_cm-1": 213, "symmetry": "Bg", "relative_intensity": null, "raman_active": true, "kinetic_energy": "O 64%, Si 23%"}, {"frequency_cm-1": 214, "symmetry": "Au (∥ b)", "relative_intensity": 0, "raman_active": false, "kinetic_energy": "O 74%, Si 19%"}, {"frequency_cm-1": 220, "symmetry": "Ag", "relative_intensity": null, "raman_active": true, "kinetic_energy": "O 66%, Al 19%, Si 15%"}, {"frequency_cm-1": 233, "symmetry": "Ag", "relative_intensity": null, "raman_active": true, "kinetic_energy": "O 53%, Si 28%, Al 20%"}, {"frequency_cm-1": 233, "symmetry": "Bu (⊥ b)", "relative_intensity": 0, "raman_active": false, "kinetic_energy": "O 92%"}, {"frequency_cm-1": 236, "symmetry": "Bg", "relative_intensity": null, "raman_active": true, "kinetic_energy": "O 76%"}, {"frequency_cm-1": 241, "symmetry": "Ag", "relative_intensity": null, "raman_active": true, "kinetic_energy": "O 55%, Si 26%, Al 20%"}, {"frequency_cm-1": 247, "symmetry": "Bg", "relative_intensity": null, "raman_active": true, "kinetic_energy": "O 73%, Al 21%"}, {"frequency_cm-1": 250, "symmetry": "Ag", "relative_intensity": null, "raman_active": true, "kinetic_energy": "O 67%, Al 17%, Si 16%"}, {"frequency_cm-1": 251, "symmetry": "Bu (⊥ b)", "relative_intensity": 0, "raman_active": false, "kinetic_energy": "O 79%"}, {"frequency_cm-1": 266, "symmetry": "Au (∥ b)", "relative_intensity": 0, "raman_active": false, "kinetic_energy": "O 77%, Al 15%"}, {"frequency_cm-1": 269, "symmetry": "Bg", "relative_intensity": null, "raman_active": true, "kinetic_energy": "O 81%"}, {"frequency_cm-1": 285, "symmetry": "Au (∥ b)", "relative_intensity": 6, "raman_active": false, "kinetic_energy": "O 67%, Si 21%"}, {"frequency_cm-1": 289, "symmetry": "Bu (⊥ b)", "relative_intensity": 0, "raman_active": false, "kinetic_energy": "O 88%"}, {"frequency_cm-1": 290, "symmetry": "Bg", "relative_intensity": null, "raman_active": true, "kinetic_energy": "O 81%"}, {"frequency_cm-1": 298, "symmetry": "Bu (⊥ b)", "relative_intensity": 4, "raman_active": false, "kinetic_energy": "O 87%"}, {"frequency_cm-1": 301, "symmetry": "Ag", "relative_intensity": null, "raman_active": true, "kinetic_energy": "O 73%, Al 19%"}, {"frequency_cm-1": 316, "symmetry": "Ag", "relative_intensity": null, "raman_active": true, "kinetic_energy": "O 79%, Al 16%"}, {"frequency_cm-1": 316, "symmetry": "Bu (⊥ b)", "relative_intensity": 2, "raman_active": false, "kinetic_energy": "O 94%"}, {"frequency_cm-1": 318, "symmetry": "Bg", "relative_intensity": null, "raman_active": true, "kinetic_energy": "O 75%, Al 19%"}, {"frequency_cm-1": 326, "symmetry": "Au (∥ b)", "relative_intensity": 1, "raman_active": false, "kinetic_energy": "O 89%"}, {"frequency_cm-1": 334, "symmetry": "Bu (⊥ b)", "relative_intensity": 7, "raman_active": false, "kinetic_energy": "O 61%, Al 32%"}, {"frequency_cm-1": 340, "symmetry": "Au (∥ b)", "relative_intensity": 0, "raman_active": false, "kinetic_energy": "O 70%, Al 27%"}, {"frequency_cm-1": 342, "symmetry": "Ag", "relative_intensity": null, "raman_active": true, "kinetic_energy": "O 89%"}, {"frequency_cm-1": 345, "symmetry": "Bg", "relative_intensity": null, "raman_active": true, "kinetic_energy": "O 83%"}, {"frequency_cm-1": 350, "symmetry": "Bg", "relative_intensity": null, "raman_active": true, "kinetic_energy": "O 68%, Al 29%"}, {"frequency_cm-1": 354, "symmetry": "Au (∥ b)", "relative_intensity": 11, "raman_active": false, "kinetic_energy": "O 57%, Al 34%"}, {"frequency_cm-1": 371, "symmetry": "Bu (⊥ b)", "relative_intensity": 15, "raman_active": false, "kinetic_energy": "O 62%, Al 27%"}, {"frequency_cm-1": 374, "symmetry": "Ag", "relative_intensity": null, "raman_active": true, "kinetic_energy": "O 65%, Al 24%"}, {"frequency_cm-1": 374, "symmetry": "Bu (⊥ b)", "relative_intensity": 18, "raman_active": false, "kinetic_energy": "O 65%, Al 27%"}, {"frequency_cm-1": 376, "symmetry": "Au (∥ b)", "relative_intensity": 1, "raman_active": false, "kinetic_energy": "O 81%"}, {"frequency_cm-1": 378, "symmetry": "Bg", "relative_intensity": null, "raman_active": true, "kinetic_energy": "O 65%, Al 28%"}, {"frequency_cm-1": 379, "symmetry": "Au (∥ b)", "relative_intensity": 12, "raman_active": false, "kinetic_energy": "O 65%, Al 24%"}, {"frequency_cm-1": 382, "symmetry": "Ag", "relative_intensity": null, "raman_active": true, "kinetic_energy": "O 57%, Al 30%"}, {"frequency_cm-1": 389, "symmetry": "Bu (⊥ b)", "relative_intensity": 0, "raman_active": false, "kinetic_energy": "O 62%, Al 32%"}, {"frequency_cm-1": 399, "symmetry": "Ag", "relative_intensity": null, "raman_active": true, "kinetic_energy": "O 69%, Al 22%"}, {"frequency_cm-1": 400, "symmetry": "Bg", "relative_intensity": null, "raman_active": true, "kinetic_energy": "O 66%, Al 17%, Si 17%"}, {"frequency_cm-1": 410, "symmetry": "Au (∥ b)", "relative_intensity": 0, "raman_active": false, "kinetic_energy": "O 57%, Al 31%"}, {"frequency_cm-1": 415, "symmetry": "Bu (⊥ b)", "relative_intensity": 0, "raman_active": false, "kinetic_energy": "O 75%"}, {"frequency_cm-1": 422, "symmetry": "Ag", "relative_intensity": null, "raman_active": true, "kinetic_energy": "O 61%, Al 27%"}, {"frequency_cm-1": 425, "symmetry": "Bg", "relative_intensity": null, "raman_active": true, "kinetic_energy": "O 80%"}, {"frequency_cm-1": 434, "symmetry": "Au (∥ b)", "relative_intensity": 2, "raman_active": false, "kinetic_energy": "O 63%, Si 19%, Al 18%"}, {"frequency_cm-1": 449, "symmetry": "Bu (⊥ b)", "relative_intensity": 3, "raman_active": false, "kinetic_energy": "O 76%"}, {"frequency_cm-1": 451, "symmetry": "Ag", "relative_intensity": null, "raman_active": true, "kinetic_energy": "O 89%"}, {"frequency_cm-1": 451, "symmetry": "Au (∥ b)", "relative_intensity": 0, "raman_active": false, "kinetic_energy": "O 83%"}, {"frequency_cm-1": 459, "symmetry": "Bg", "relative_intensity": null, "raman_active": true, "kinetic_energy": "O 67%, Al 28%"}, {"frequency_cm-1": 462, "symmetry": "Bu (⊥ b)", "relative_intensity": 9, "raman_active": false, "kinetic_energy": "O 74%, Si 18%"}, {"frequency_cm-1": 466, "symmetry": "Ag", "relative_intensity": null, "raman_active": true, "kinetic_energy": "O 66%, Si 19%"}, {"frequency_cm-1": 466, "symmetry": "Au (∥ b)", "relative_intensity": 0, "raman_active": false, "kinetic_energy": "O 90%"}, {"frequency_cm-1": 496, "symmetry": "Au (∥ b)", "relative_intensity": 9, "raman_active": false, "kinetic_energy": "O 68%, Si 19%"}, {"frequency_cm-1": 497, "symmetry": "Bg", "relative_intensity": null, "raman_active": true, "kinetic_energy": "O 79%, Si 17%"}, {"frequency_cm-1": 504, "symmetry": "Ag", "relative_intensity": null, "raman_active": true, "kinetic_energy": "O 86%"}, {"frequency_cm-1": 511, "symmetry": "Bu (⊥ b)", "relative_intensity": 2, "raman_active": false, "kinetic_energy": "O 59%, Si 25%, Al 16%"}, {"frequency_cm-1": 519, "symmetry": "Bg", "relative_intensity": null, "raman_active": true, "kinetic_energy": "O 66%, Al 18%, Si 16%"}, {"frequency_cm-1": 521, "symmetry": "Au (∥ b)", "relative_intensity": 16, "raman_active": false, "kinetic_energy": "O 59%, Al 22%, Si 19%"}, {"frequency_cm-1": 528, "symmetry": "Ag", "relative_intensity": null, "raman_active": true, "kinetic_energy": "O 84%"}, {"frequency_cm-1": 537, "symmetry": "Bg", "relative_intensity": null, "raman_active": true, "kinetic_energy": "O 55%, Al 40%"}, {"frequency_cm-1": 540, "symmetry": "Bu (⊥ b)", "relative_intensity": 58, "raman_active": false, "kinetic_energy": "O 55%, Al 37%"}, {"frequency_cm-1": 555, "symmetry": "Au (∥ b)", "relative_intensity": 2, "raman_active": false, "kinetic_energy": "Al 36%, Si 33%, O 31%"}, {"frequency_cm-1": 562, "symmetry": "Bg", "relative_intensity": null, "raman_active": true, "kinetic_energy": "O 52%, Si 31%, Al 17%"}, {"frequency_cm-1": 576, "symmetry": "Ag", "relative_intensity": null, "raman_active": true, "kinetic_energy": "O 36%, Si 35%, Al 29%"}, {"frequency_cm-1": 590, "symmetry": "Bu (⊥ b)", "relative_intensity": 30, "raman_active": false, "kinetic_energy": "Al 38%, O 36%, Si 25%"}, {"frequency_cm-1": 597, "symmetry": "Bu (⊥ b)", "relative_intensity": 9, "raman_active": false, "kinetic_energy": "O 42%, Si 36%, Al 22%"}, {"frequency_cm-1": 610, "symmetry": "Bg", "relative_intensity": null, "raman_active": true, "kinetic_energy": "Al 37%, Si 32%, O 31%"}, {"frequency_cm-1": 617, "symmetry": "Bu (⊥ b)", "relative_intensity": 1, "raman_active": false, "kinetic_energy": "Si 41%, Al 39%, O 20%"}, {"frequency_cm-1": 635, "symmetry": "Bg", "relative_intensity": null, "raman_active": true, "kinetic_energy": "Al 40%, Si 36%, O 23%"}, {"frequency_cm-1": 650, "symmetry": "Au (∥ b)", "relative_intensity": 3, "raman_active": false, "kinetic_energy": "O 41%, Al 33%, Si 25%"}, {"frequency_cm-1": 666, "symmetry": "Bu (⊥ b)", "relative_intensity": 7, "raman_active": false, "kinetic_energy": "Al 41%, O 32%, Si 27%"}, {"frequency_cm-1": 667, "symmetry": "Au (∥ b)", "relative_intensity": 9, "raman_active": false, "kinetic_energy": "Al 46%, O 28%, Si 26%"}, {"frequency_cm-1": 670, "symmetry": "Ag", "relative_intensity": null, "raman_active": true, "kinetic_energy": "Al 39%, Si 34%, O 27%"}, {"frequency_cm-1": 679, "symmetry": "Ag", "relative_intensity": null, "raman_active": true, "kinetic_energy": "Al 44%, O 29%, Si 27%"}, {"frequency_cm-1": 683, "symmetry": "Au (∥ b)", "relative_intensity": 0, "raman_active": false, "kinetic_energy": "Al 41%, Si 32%, O 27%"}, {"frequency_cm-1": 684, "symmetry": "Bg", "relative_intensity": null, "raman_active": true, "kinetic_energy": "Al 47%, Si 29%, O 24%"}, {"frequency_cm-1": 689, "symmetry": "Ag", "relative_intensity": null, "raman_active": true, "kinetic_energy": "Al 49%, Si 29%, O 22%"}, {"frequency_cm-1": 716, "symmetry": "Bg", "relative_intensity": null, "raman_active": true, "kinetic_energy": "Al 36%, O 34%, Si 30%"}, {"frequency_cm-1": 718, "symmetry": "Au (∥ b)", "relative_intensity": 9, "raman_active": false, "kinetic_energy": "Al 36%, O 32%, Si 32%"}, {"frequency_cm-1": 720, "symmetry": "Bu (⊥ b)", "relative_intensity": 2, "raman_active": false, "kinetic_energy": "Al 42%, Si 30%, O 28%"}, {"frequency_cm-1": 736, "symmetry": "Ag", "relative_intensity": null, "raman_active": true, "kinetic_energy": "Al 34%, Si 34%, O 32%"}, {"frequency_cm-1": 746, "symmetry": "Bu (⊥ b)", "relative_intensity": 10, "raman_active": false, "kinetic_energy": "Al 39%, O 32%, Si 30%"}, {"frequency_cm-1": 752, "symmetry": "Ag", "relative_intensity": null, "raman_active": true, "kinetic_energy": "Al 43%, O 30%, Si 27%"}, {"frequency_cm-1": 754, "symmetry": "Au (∥ b)", "relative_intensity": 0, "raman_active": false, "kinetic_energy": "O 40%, Al 35%, Si 25%"}, {"frequency_cm-1": 764, "symmetry": "Bg", "relative_intensity": null, "raman_active": true, "kinetic_energy": "O 40%, Al 37%, Si 23%"}, {"frequency_cm-1": 920, "symmetry": "Ag", "relative_intensity": null, "raman_active": true, "kinetic_energy": "O 70%, Si 27%", "motion": "stretches Si–O"}, {"frequency_cm-1": 924, "symmetry": "Bg", "relative_intensity": null, "raman_active": true, "kinetic_energy": "O 70%, Si 27%", "motion": "stretches Si–O"}, {"frequency_cm-1": 925, "symmetry": "Bu (⊥ b)", "relative_intensity": 100, "raman_active": false, "kinetic_energy": "O 72%, Si 25%", "motion": "stretches Si–O"}, {"frequency_cm-1": 929, "symmetry": "Au (∥ b)", "relative_intensity": 36, "raman_active": false, "kinetic_energy": "O 70%, Si 27%", "motion": "stretches Si–O"}, {"frequency_cm-1": 939, "symmetry": "Bu (⊥ b)", "relative_intensity": 19, "raman_active": false, "kinetic_energy": "O 72%, Si 25%", "motion": "stretches Si–O"}, {"frequency_cm-1": 941, "symmetry": "Au (∥ b)", "relative_intensity": 33, "raman_active": false, "kinetic_energy": "O 72%, Si 24%", "motion": "stretches Si–O"}, {"frequency_cm-1": 950, "symmetry": "Bg", "relative_intensity": null, "raman_active": true, "kinetic_energy": "O 71%, Si 25%", "motion": "stretches Si–O"}, {"frequency_cm-1": 952, "symmetry": "Ag", "relative_intensity": null, "raman_active": true, "kinetic_energy": "O 77%, Si 19%", "motion": "stretches Si–O"}, {"frequency_cm-1": 974, "symmetry": "Bg", "relative_intensity": null, "raman_active": true, "kinetic_energy": "O 72%, Si 24%", "motion": "stretches Si–O"}, {"frequency_cm-1": 976, "symmetry": "Au (∥ b)", "relative_intensity": 10, "raman_active": false, "kinetic_energy": "O 74%, Si 22%", "motion": "stretches Si–O"}, {"frequency_cm-1": 978, "symmetry": "Ag", "relative_intensity": null, "raman_active": true, "kinetic_energy": "O 78%, Si 20%", "motion": "stretches Si–O"}, {"frequency_cm-1": 995, "symmetry": "Bu (⊥ b)", "relative_intensity": 6, "raman_active": false, "kinetic_energy": "O 82%", "motion": "stretches Si–O"}, {"frequency_cm-1": 997, "symmetry": "Bg", "relative_intensity": null, "raman_active": true, "kinetic_energy": "O 78%, Si 18%", "motion": "stretches Si–O"}, {"frequency_cm-1": 998, "symmetry": "Ag", "relative_intensity": null, "raman_active": true, "kinetic_energy": "O 79%", "motion": "stretches Si–O"}, {"frequency_cm-1": 998, "symmetry": "Au (∥ b)", "relative_intensity": 0, "raman_active": false, "kinetic_energy": "O 74%, Si 21%", "motion": "stretches Si–O"}, {"frequency_cm-1": 1013, "symmetry": "Bu (⊥ b)", "relative_intensity": 47, "raman_active": false, "kinetic_energy": "O 81%", "motion": "stretches Si–O"}, {"frequency_cm-1": 1016, "symmetry": "Ag", "relative_intensity": null, "raman_active": true, "kinetic_energy": "O 80%, Si 17%", "motion": "stretches Si–O"}, {"frequency_cm-1": 1031, "symmetry": "Bg", "relative_intensity": null, "raman_active": true, "kinetic_energy": "O 80%", "motion": "stretches Si–O"}, {"frequency_cm-1": 1033, "symmetry": "Bu (⊥ b)", "relative_intensity": 28, "raman_active": false, "kinetic_energy": "O 70%, Si 26%", "motion": "stretches Si–O"}, {"frequency_cm-1": 1034, "symmetry": "Ag", "relative_intensity": null, "raman_active": true, "kinetic_energy": "O 78%, Si 20%", "motion": "stretches Si–O"}, {"frequency_cm-1": 1040, "symmetry": "Au (∥ b)", "relative_intensity": 19, "raman_active": false, "kinetic_energy": "O 84%", "motion": "stretches Si–O"}, {"frequency_cm-1": 1043, "symmetry": "Bu (⊥ b)", "relative_intensity": 5, "raman_active": false, "kinetic_energy": "O 71%, Si 26%", "motion": "stretches Si–O"}, {"frequency_cm-1": 1044, "symmetry": "Ag", "relative_intensity": null, "raman_active": true, "kinetic_energy": "O 72%, Si 24%", "motion": "stretches Si–O"}, {"frequency_cm-1": 1044, "symmetry": "Au (∥ b)", "relative_intensity": 26, "raman_active": false, "kinetic_energy": "O 81%", "motion": "stretches Si–O"}, {"frequency_cm-1": 1047, "symmetry": "Bg", "relative_intensity": null, "raman_active": true, "kinetic_energy": "O 82%", "motion": "stretches Si–O"}, {"frequency_cm-1": 1061, "symmetry": "Bu (⊥ b)", "relative_intensity": 20, "raman_active": false, "kinetic_energy": "O 77%, Si 21%", "motion": "stretches Si–O"}, {"frequency_cm-1": 1073, "symmetry": "Ag", "relative_intensity": null, "raman_active": true, "kinetic_energy": "O 76%, Si 22%", "motion": "stretches Si–O"}, {"frequency_cm-1": 1083, "symmetry": "Bu (⊥ b)", "relative_intensity": 51, "raman_active": false, "kinetic_energy": "O 77%, Si 20%", "motion": "stretches Si–O"}, {"frequency_cm-1": 1094, "symmetry": "Au (∥ b)", "relative_intensity": 13, "raman_active": false, "kinetic_energy": "O 69%, Si 31%", "motion": "stretches Si–O"}, {"frequency_cm-1": 1099, "symmetry": "Bg", "relative_intensity": null, "raman_active": true, "kinetic_energy": "O 69%, Si 30%", "motion": "stretches Si–O"}, {"frequency_cm-1": 1104, "symmetry": "Bg", "relative_intensity": null, "raman_active": true, "kinetic_energy": "O 74%, Si 23%", "motion": "stretches Si–O"}, {"frequency_cm-1": 1106, "symmetry": "Au (∥ b)", "relative_intensity": 6, "raman_active": false, "kinetic_energy": "O 71%, Si 27%", "motion": "stretches Si–O"}]}, "ground_state": {"method": "r²SCAN", "program": "dft", "energy_above_hull_meV_per_atom": 0, "magnetic_order": "none"}, "notes_on_the_results": {"notes": ["The Born charges, as means over directions and each element's atoms, are 3.08 for Pb, 2.78 for Al, 3.14 for Si and −1.86 for O. A line's dipole needn't follow from the mean Born charges, since their principal values run from −2.87 to −1.06 for O.", "The remaining notes are on the crystal's structure and ground state.", "The ground state's band edges weren't searched for again with spin–orbit coupling, so its gap with that may be too wide."]}, "run_times": {"this_property": ["r²SCAN DFPT Γ-point phonons, permittivity and Born charges with their ground state (52 atoms, 18 k-points, further k-points of its own for the field's response): 3.4 min on 16 vCPUs (Intel Xeon)."]}}